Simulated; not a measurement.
{"formula": "Ag5AuF6", "space_group": "C2/m", "property": "Seebeck coefficient against doping and temperature", "of": {"carriers": "holes"}, "method": {"name": "Boltzmann equation at a constant relaxation time, on HSE06's bands with spin–orbit coupling, as our own script fitted them to its levels and r²SCAN's", "program": "The DFT code and BoltzTraP2 26.3.1", "known_error": "In our tests on 16 doped crystals with gaps under 1 eV in r²SCAN, it missed 66 measured coefficients by 20 μV/K in the median, and nine in ten by under 70."}, "notes": ["BoltzTraP2 interpolated the bands from 422 k-points that symmetry leaves distinct, and misses further points near the edges by about 1 meV.", "Each mass is that of one parabolic band with as many holes and the same conductivity or Seebeck coefficient.", "The values without an axis are for grains of all orientations side by side. In so low a symmetry the axes are the conductivity's principal ones, which are found anew at each doping and temperature.", "While one sign of carrier conducts, the coefficient depends on how the relaxation time changes with energy, and not on its length. The second set of values has scattering in proportion to the density of states, which in doped crystals missed measurements by more, nearly always falling short, and sometimes had the wrong sign.", "Doping only moves the Fermi level in the static crystal's bands, which is crude at 10²¹ per cm³. Phonon drag and polarons are left out, and whether the crystal can be so doped or so heated isn't calculated.", "The remaining notes are on the crystal's structure and ground state.", "r²SCAN puts Cu's and Ag's filled d levels too high, so such a compound's gap is typically 1 to 2 eV too narrow, and can close."], "caution": "Some of these results are doubtful; see the notes after them.", "structure": {"cell": {"a": 6.181, "b": 10.077, "c": 5.788, "beta": 95.71}, "sites": [["Ag", "2a", 0, 0, 0], ["Ag", "4g", 0, 0.3627, 0], ["Ag", "4h", 0, 0.2139, 0.5], ["Au", "2d", 0, 0.5, 0.5], ["F", "4i", 0.2139, 0, 0.6352], ["F", "8j", 0.1969, 0.1761, 0.194]], "relaxed_in": "r²SCAN", "starting_structure": "a calculated one from the Alexandria database"}, "values": {"net_doping_per_cm3": [1e+18, 1e+19, 1e+20, 1e+21], "seebeck_coefficient_microvolt_per_K": {"300 K": [653, 456, 266, 108], "600 K": [745, 547, 350, 160], "900 K": [784, 586, 388, 192]}, "seebeck_coefficient_with_scattering_by_density_of_states_microvolt_per_K": {"300 K": [565, 368, 183, 70], "600 K": [680, 482, 288, 116], "900 K": [735, 537, 340, 152]}, "seebeck_coefficient_by_axis_microvolt_per_K": {"best conducting": {"300 K": [642, 444, 255, 96], "600 K": [728, 529, 360, 170], "900 K": [793, 594, 396, 200]}, "second": {"300 K": [661, 463, 274, 116], "600 K": [755, 557, 332, 141], "900 K": [765, 566, 368, 171]}, "third": {"300 K": [674, 477, 287, 124], "600 K": [772, 574, 377, 186], "900 K": [811, 613, 415, 218]}}, "conductivity_over_relaxation_time_1e18_per_ohm_m_s": {"300 K": [0.019, 0.19, 1.9, 16], "600 K": [0.016, 0.16, 1.6, 14], "900 K": [0.013, 0.13, 1.3, 12]}, "conductivity_over_relaxation_time_by_axis_1e18_per_ohm_m_s": {"best conducting": {"300 K": [0.028, 0.28, 2.7, 22], "600 K": [0.021, 0.21, 2.0, 19], "900 K": [0.017, 0.17, 1.7, 16]}, "second": {"300 K": [0.023, 0.23, 2.3, 21], "600 K": [0.02, 0.2, 2.0, 17], "900 K": [0.015, 0.15, 1.5, 13]}, "third": {"300 K": [0.0063, 0.063, 0.63, 6.4], "600 K": [0.0062, 0.062, 0.62, 6.1], "900 K": [0.0058, 0.058, 0.58, 5.6]}}, "undoped_seebeck_coefficient_microvolt_per_K": {"900 K": -362}, "undoped_seebeck_coefficient_with_scattering_by_density_of_states_microvolt_per_K": {"900 K": -915}, "undoped_seebeck_coefficient_by_axis_microvolt_per_K": {"best conducting": {"900 K": -489}, "second": {"900 K": -185}, "third": {"900 K": -325}}, "undoped_conductivity_over_relaxation_time_1e18_per_ohm_m_s": {"900 K": 0.00019}, "undoped_conductivity_over_relaxation_time_by_axis_1e18_per_ohm_m_s": {"best conducting": {"900 K": 0.00029}, "second": {"900 K": 0.00019}, "third": {"900 K": 0.00011}}, "undoped_carriers_of_each_sign_per_cm3": {"900 K": 4800000000000000.0}, "fermi_level_below_the_valence_band_top_eV": {"300 K": [-0.13, -0.07, 0.0, 0.09], "600 K": [-0.32, -0.2, -0.08, 0.06], "900 K": [-0.54, -0.36, -0.18, 0.02]}, "conductivity_mass_in_electron_masses": {"300 K": [1.5, 1.5, 1.5, 1.7], "600 K": [1.8, 1.8, 1.8, 2.0], "900 K": [2.2, 2.2, 2.2, 2.4]}, "seebeck_mass_in_electron_masses": {"300 K": [3.4, 3.5, 3.6, 4.0], "600 K": [3.5, 3.5, 3.5, 3.4], "900 K": [3.2, 3.2, 3.2, 3.0]}, "highest_power_factor_over_relaxation_time_1e10_W_per_m_K2_s": {"300 K": 20, "600 K": 37, "900 K": 43}, "doping_at_that_power_factor_per_cm3": {"300 K": 6e+20, "600 K": 8e+20, "900 K": 1e+21}, "seebeck_coefficient_at_that_power_factor_microvolt_per_K": {"300 K": 138, "600 K": 176, "900 K": 192}, "gap_of_these_bands_eV": 1.76}, "ground_state": {"method": "r²SCAN", "program": "dft", "energy_above_hull_meV_per_atom": 44, "magnetic_order": "none"}, "notes_on_the_results": {"notes": ["The bands are r²SCAN's, corrected by a fit to HSE06's own levels at 52 k-points. Near the edges the fit misses a point that is left out of it by about 18 meV, on average.", "The bands have a gap of 1.76 eV, against a gap of 0.70 eV in r²SCAN with spin–orbit coupling.", "Within 0.3 eV of their top, the valence bands have maxima at the zone-boundary point k = (0.5, 0.5, −0.5) (2 valleys) and at a point near k = (0.72, 0, −0.39) (2 valleys, 0.26 eV lower). Here k is in the reciprocal axes of the conventional cell. Near the valence band's top the fit misses one of HSE06's own levels by 46 meV, so a valley there may be only the fit's, and the holes' masses and coefficients may be well off. Valleys with a barrier of under 15 meV between them count as one.", "The undoped values hang on the gap, and the coefficient above all on the assumption that electrons and holes have the same relaxation time. At 900 K they hold only for a perfect crystal, since a real one's defects can outnumber so few carriers. At 900 K the coefficient can be tens of μV/K off, since the sums count no state over 18 kT from the Fermi level. At 300 and 600 K the gap is too wide for the sums to give them.", "The highest power factor is sought among the dopings of 10¹⁷ to 10²¹ per cm³ that give the coefficient the carriers' own sign, and leave the Fermi level within 0.5 eV of the gap. At 900 K it is still rising at one of those limits."]}, "run_times": {"this_property": ["r²SCAN+SOC single point with band energies, 7 runs (12 atoms, 5×5×5 k-mesh): from 11 s (bands at 10 k-points) to 57 s (bands at 88 k-points) on 16 vCPUs, summing to 3.6 min.", "Gaussian-process model of a hybrid's correction to the bands, 4 runs: 1 to 3 s each on 4 vCPUs (AMD EPYC), summing to 8 s.", "HSE06+SOC single point with band energies, 4 runs (12 atoms, 3×3×3 k-mesh, light settings): from 58 s to 2.5 min (both of those: bands at 9 k-points) on 16 vCPUs, summing to 6.6 min.", "BoltzTraP2, band interpolation and Boltzmann transport (12 atoms, 7 bands, 422 irreducible k-points): 8 s on 4 vCPUs (AMD EPYC).", "BoltzTraP2, band interpolation and search for valleys (12 atoms, 7 bands, 422 irreducible k-points): 6 s on 4 vCPUs (AMD EPYC).", "Together these used 2.7 vCPU-hours."]}}